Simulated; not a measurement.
{"formula": "Ba2PtBi3", "space_group": "Fmmm", "property": "relaxed structure and formation energy", "method": {"name": "r²SCAN+rVV10", "program": "our DFT code"}, "notes": ["The hull is built from a list of measured and predicted phases of these elements, in the same method. Most of those were relaxed by a learned potential and then loosely by DFT, which in a few left the potential's cell as it was.", "In our tests the cohesive energies of 22 transition metals missed by 0.4 eV per atom on average, and a compound carries its elements' errors in proportion.", "Without spin–orbit coupling, which lowers free atoms of Tl, Pb, Bi and Po, the cohesive energy is too high.", "The states at the Fermi level are averaged over about 0.1 eV.", "A label such as Ba1 counts that element's sites, in the structure's order.", "The formation energy is relative to bcc Ba, fcc Pt and rhombohedral Bi.", "Our list of phases has no other structure of this formula, so none was compared."], "values": {"formation_energy_eV_per_atom": -0.776, "energy_above_hull_meV_per_atom": 98, "cohesive_energy_eV_per_atom": 3.81, "band_gap_eV": 0.0, "states_at_fermi_level_per_eV_per_atom": 0.51, "unenhanced_sommerfeld_coefficient_mJ_per_K2_per_mol_of_atoms": 1.2, "density_g_per_cm3": 8.58, "volume_Å3_per_atom": 35.39, "magnetic_order": "none", "formation_energy_with_spin_orbit_eV_per_atom": -0.757, "band_gap_with_spin_orbit_eV": 0.0, "states_at_fermi_level_with_spin_orbit_per_eV_per_atom": 0.5, "dimensions_of_bonding": 3, "is_polar": false, "nearest_neighbours_Å": {"Pt–Bi": 2.68, "Ba–Pt": 3.38, "Ba–Bi": 3.53}, "neighbours": {"Ba1": "8 Bi (4 at 3.53 and 4 at 3.74 Å) and 4 Pt at 4.02 Å", "Ba2": "2 Pt at 3.38 Å (89° apart) and 8 Bi (4 at 3.78 and 4 at 3.86 Å) [2 more Bi at 4.49 Å]", "Pt": "3 Bi (2 at 2.68 and 1 at 2.74 Å) and 6 Ba (2 at 3.38 and 4 at 4.02 Å)", "Bi1": "1 Pt at 2.74 Å, 2 Bi at 3.14 Å and 4 Ba at 3.53 Å", "Bi2": "1 Pt at 2.68 Å, 2 Bi at 3.14 and 3.21 Å and 6 Ba (2 at 3.74, 2 at 3.78 and 2 at 3.86 Å)"}, "lowest_mixture_of_other_formulas": [{"formula": "BaPtBi2", "space_group": "Cmcm", "share_of_atoms": 0.667, "formation_energy_eV_per_atom": -0.758, "structure_is_by_analogy": true}, {"formula": "Ba11Bi10", "space_group": "Immm", "share_of_atoms": 0.269, "formation_energy_eV_per_atom": -1.142, "structure_is_by_analogy": true}, {"formula": "Ba2Bi3", "space_group": "Immm", "share_of_atoms": 0.064, "formation_energy_eV_per_atom": -0.952, "structure_is_from": "the Materials Project"}], "energy_above_that_mixture_meV_per_atom": 98}, "structure": {"cell": {"a": 9.759, "b": 9.839, "c": 17.693}, "sites": [["Ba", "8f", 0.25, 0.25, 0.25], ["Ba", "8h", 0, 0.2444, 0], ["Pt", "8i", 0, 0, 0.1345], ["Bi", "8i", 0, 0, 0.2896], ["Bi", "16n", 0.2376, 0, 0.4093]], "relaxed_in": "r²SCAN+rVV10", "before_relaxation": {"source": "a calculated one from the Alexandria database", "space_group": "Fmmm", "cell": {"a": 9.904, "b": 10.053, "c": 17.88}, "sites": [["Ba", "8f", 0.25, 0.25, 0.25], ["Ba", "8h", 0, 0.2429, 0], ["Pt", "8i", 0, 0, 0.1328], ["Bi", "8i", 0, 0, 0.2877], ["Bi", "16n", 0.2371, 0, 0.4093]]}}, "notes_on_the_results": {"notes": ["DFT reaches this structure both by itself and after a learned potential has taken the relaxation's first steps. No distortion of lower symmetry was looked for, except any that an order of spins or orbitals brings, so the crystal may be unstable against one.", "The values with spin–orbit coupling rest on a further run, with no atom moved. All the others leave it out. In our tests on six compounds, our DFT code and VASP differed by 0.01 eV per atom on average in the coupling's effect on the formation energy. The coupling's change in the states at the Fermi level is only rough, above all near a band's edge, since its tetrahedra aren't corrected for the bands' curvature.", "No moments survive from a start with parallel spins."], "on_the_method": {"known_error": "On compounds with a large volume per atom in our tests, it missed measured formation enthalpies by 0.06 eV per atom and volumes by 1.7% on average. Its competing phases and elements may have used any of our builds. Put on one zero, their energies agreed within 0.13 meV per atom in nine of ten, but about one magnetic run in fifty ended in another state."}}, "run_times": {"relaxation_and_ground_state": ["The learned potential PET-MAD, first guess at the structure, which DFT may not use (12 atoms): 9 s on 4 vCPUs (AMD EPYC).", "Our DFT code, r²SCAN+rVV10 single point, 3 runs (12 atoms): from 16 s (75 k-points, light settings) to 59 s (32 k-points, spin-polarised) on 4 vCPUs (Intel Xeon), summing to 1.9 min.", "Our DFT code, r²SCAN+rVV10 single point (12 atoms, 75 k-points, spin-polarised, light settings): 12 s on 16 vCPUs (Intel Xeon).", "Our DFT code, r²SCAN+rVV10 relaxation, 3 runs (12 atoms): from 10 s (32 k-points, 5 steps) to 49 s (128 k-points, 8 steps) on 16 vCPUs (Intel Xeon), summing to 86 s.", "Our DFT code, r²SCAN+rVV10 single point with band energies (12 atoms, 128 k-points, bands at 102 k-points): 28 s on 16 vCPUs (Intel Xeon).", "Our DFT code, r²SCAN+rVV10 single point with density of states (12 atoms, 45 k-points, 360-point k-mesh for the density of states): 15 s on 16 vCPUs (Intel Xeon).", "Our DFT code, r²SCAN+rVV10+SOC single point with density of states (12 atoms, 45 k-points, 360-point k-mesh for the density of states): 56 s on 16 vCPUs (Intel Xeon).", "Together these used 61 vCPU-minutes."]}}